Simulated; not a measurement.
{"formula": "C12H10Cl2N2S2", "space_group": "Cc", "property": "orbital make-up of the electronic states", "method": {"name": "r²SCAN+rVV10, with Löwdin's projections of the states", "program": "our DFT code", "known_error": "In our tests on 61 crystals, our DFT code and VASP agreed within 0.05 eV on a centre and 1 point on a share nine times in ten, but another choice of orbitals often changes a share by 10 to 60% of itself, and typically moves a centre by 0.1 eV, or by 0.3 for an early metal's d and 0.7 for a metal's p."}, "notes": ["Our DFT code projects the states on free atoms' orbitals, made orthogonal by Löwdin's method, and our own script averages over energy, so counts and shares are approximate.", "A shell's centre is the mean energy of the middle 80% of its filled states, over all its element's atoms, and its marks are the means around their 10% and 90% points. Its count includes its share of the bonds, so a formally empty shell has one too.", "Energies are from the valence-band top, and states are counted down to −12 eV. A shell may have gaps between its marks, so its centre is a mean and needn't be a level. Weight in a distant band can pull a mark far out, and the centre too.", "The shares of the highest filled and the lowest empty state are means over any states that are degenerate with them. Those within 0.3 eV can differ, since a flatter band nearby can outweigh that state.", "The rest of the states lies in shells that aren't named, such as most elements' outer s, or in no orbital, as between the atoms.", "The remaining notes are on the crystal's structure and ground state.", "In a crystal of molecules, the gap in r²SCAN+rVV10 was typically 35 to 45% narrower than by G₀W₀ in our tests."], "caution": "Some of these results are doubtful; see the notes after them.", "structure": {"cell": {"a": 6.635, "b": 14.698, "c": 13.085, "beta": 96.59}, "sites": [["C", "4a", 0, -0.0073, 0], ["C", "4a", 0.028, 0.3615, 0.299], ["C", "4a", 0.0746, 0.4538, 0.2871], ["C", "4a", 0.1029, 0.1503, 0.0112], ["C", "4a", 0.1636, 0.2951, 0.276], ["C", "4a", 0.2018, 0.0325, 0.534], ["C", "4a", 0.2569, 0.4768, 0.2483], ["C", "4a", 0.306, 0.1267, 0.0424], ["C", "4a", 0.3504, 0.317, 0.242], ["C", "4a", 0.3492, 0.0335, 0.0537], ["C", "4a", 0.3914, 0.4095, 0.2282], ["C", "4a", 0.4534, 0.4141, 0.49], ["H", "4a", 0.2408, 0.1039, 0.543], ["H", "4a", 0.2115, 0.4473, 0.9499], ["H", "4a", 0.2934, 0.4521, 0.737], ["H", "4a", 0.3139, -0.0017, 0.8374], ["H", "4a", 0.2992, 0.3927, 0.4661], ["H", "4a", 0.3834, 0.3627, 0.9903], ["H", "4a", 0.3856, 0.158, 0.8257], ["H", "4a", 0.4573, 0.0834, 0.2879], ["H", "4a", 0.5043, 0.0132, 0.0786], ["H", "4a", 0.5339, 0.4278, 0.2005], ["N", "4a", 0.3539, 0.4295, 0.9779], ["N", "4a", 0.4513, 0.0202, 0.3187], ["S", "4a", 0.0352, 0.2644, 0.7215], ["S", "4a", 0.5015, 0.207, 0.0635], ["Cl", "4a", 0.0307, 0.2637, 0.998], ["Cl", "4a", 0.0937, 0.1828, 0.2921]], "relaxed_in": "r²SCAN+rVV10", "starting_structure": "a measured one from the Crystallography Open Database"}, "values": {"filled_shells": {"C 2p": {"electrons_per_atom": 2.7, "centre_eV": -5.29, "lower_mark_eV": -9.7, "upper_mark_eV": -1.1}, "H 1s": {"electrons_per_atom": 0.6, "centre_eV": -6.81, "lower_mark_eV": -10.2, "upper_mark_eV": -4.0}, "N 2p": {"electrons_per_atom": 4.0, "centre_eV": -5.75, "lower_mark_eV": -9.5, "upper_mark_eV": -0.5}, "S 3p": {"electrons_per_atom": 3.9, "centre_eV": -3.05, "lower_mark_eV": -7.0, "upper_mark_eV": -0.9}, "Cl 3p": {"electrons_per_atom": 5.1, "centre_eV": -3.81, "lower_mark_eV": -7.0, "upper_mark_eV": -1.9}}, "shares_within_0.3_eV_of_the_valence_band_top_percent": {"C 2p": 57, "N 2p": 31, "S 3p": 8, "Cl 3p": 2, "the rest": 2}, "shares_within_0.3_eV_of_the_conduction_band_bottom_percent": {"S 3p": 42, "C 2p": 38, "N 2p": 6, "Cl 3p": 1, "H 1s": 1, "the rest": 12}, "shares_of_the_highest_filled_state_percent": {"C 2p": 55, "N 2p": 32, "S 3p": 9, "Cl 3p": 1, "the rest": 2}, "shares_of_the_lowest_empty_state_percent": {"S 3p": 44, "C 2p": 36, "N 2p": 6, "H 1s": 1, "Cl 3p": 1, "the rest": 13}}, "ground_state": {"method": "r²SCAN+rVV10", "program": "our DFT code", "energy_above_hull_meV_per_atom": 269, "magnetic_order": "none"}, "notes_on_the_results": {"notes": ["What a shell has below the lowest energy that is counted, as in the 2s bands of N, O and F, is left out, so its count can be short. That limit may run through a band here, so the marks and centres of H 1s may depend on it.", "The remaining notes are on the crystal's structure and ground state.", "Its volume ends 5% smaller than in the measured structure from which it began. The calculation leaves out thermal and zero-point expansion."]}, "run_times": {"this_property": ["Our DFT code, r²SCAN+rVV10 single point with density of states (56 atoms, 48 k-points, 405-point k-mesh for the density of states): 2.6 min on 16 vCPUs (AMD EPYC)."]}}